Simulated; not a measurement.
{"formula": "LaMg16Al12", "space_group": "R3m", "property": "plasma frequency and Fermi velocity", "method": {"name": "r²SCAN", "program": "The DFT code and BoltzTraP2 26.3.1", "known_error": "In our tests on 28 metals, its plasma frequencies missed the measured ones by 13% in the median and were mostly too high, most of all in the magnets Fe and FeSn, at 1.7 and 2.6 times the measured."}, "notes": ["BoltzTraP2 interpolated the bands from 2496 irreducible k-points. The sums over the Fermi surface are at 300 K, without spin–orbit coupling. The plasma frequency is Drude's, unscreened. All electrons are taken to have one mean free path λ, which isn't calculated. Correlations that make electrons heavier are left out."], "caution": "The crystal's structure or ground state is in some doubt; see the notes after the results.", "structure": {"cell": {"a": 15.052, "c": 8.977}, "sites": [["La", "3a", 0, 0, 0.0008], ["Mg", "3a", 0, 0, 0.3797], ["Mg", "9b", 0.1337, 0.8663, 0.9242], ["Mg", "9b", 0.2186, 0.7814, 0.1567], ["Mg", "9b", 0.2222, 0.7778, 0.5381], ["Mg", "18c", 0.0062, 0.3072, 0.6799], ["Al", "9b", 0.0615, 0.9385, 0.6814], ["Al", "9b", 0.1207, 0.8793, 0.4405], ["Al", "18c", 0.1506, 0.4817, 0.8584]], "relaxed_in": "r²SCAN", "starting_structure": "a calculated one from the Alexandria database"}, "values": {"plasma_frequency_eV": 3.55, "rms_fermi_velocity_1e5_m_per_s": 5.65, "resistivity_times_mean_free_path_1e-16_ohm_m2": 24.7, "lowest_plasma_frequency_eV": 3.49, "highest_plasma_frequency_eV": 3.64, "resistivity_times_mean_free_path_along_best_axis_1e-16_ohm_m2": 23.8, "resistivity_times_mean_free_path_along_worst_axis_1e-16_ohm_m2": 25.2}, "ground_state": {"method": "r²SCAN", "program": "dft", "energy_above_hull_meV_per_atom": 18, "magnetic_order": "none"}, "notes_on_the_results": {"notes": ["The plasma frequency is 3.49 eV in the ab plane and 3.64 along c, with a root mean square of 3.55. On their own k-mesh, these sums have 0.30 states per eV and atom at the Fermi level.", "The resistivity times λ is 25.2 × 10⁻¹⁶ Ω m² in the ab plane and 23.8 along c, with a harmonic mean of 24.7.", "The remaining notes are on the crystal's structure and ground state.", "Another structure of this formula, one from the Materials Project in space group I-43m, lies 6 meV per atom below the crystal."]}, "run_times": {"this_property": ["r²SCAN single point with band energies, 12 runs (29 atoms, 5×5×5 k-mesh): from 33 s (bands at 26 k-points) to 5.7 min (bands at 891 k-points) on 16 vCPUs, summing to 27 min.", "BoltzTraP2, band interpolation and Boltzmann transport, 6 runs (29 atoms): from 3 s (10 bands, 26 irreducible k-points) to 39 s (11 bands, 2,496 irreducible k-points) on 4 vCPUs (Intel Xeon), summing to 68 s.", "Together these used 7.4 vCPU-hours."]}}